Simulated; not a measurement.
{"formula": "Ba2TiGe2O8", "space_group": "P4bm", "property": "surface energy and band edges", "of": {"face": "(0 0 1)", "terminations": ["half a plane of Ba, with 5 O at 1.78 Å beneath it as cut", "half a plane of Ba, with 2 O at 1.09 Å beneath it as cut"]}, "method": {"name": "r²SCAN on a slab", "program": "dft"}, "notes": ["The cut leaves half of one plane on each side, and a face that ends in a whole plane can have very different values.", "The slab's two sides differ, so its energy and stress are their means, and any pair of numbers is in the order of the terminations.", "The slab is bare and stoichiometric. A learned potential (PET-OMat) chose its cut.", "The remaining notes are on the crystal's structure and ground state.", "A measured crystal that otherwise matches it is reported with a distortion to a lower symmetry, which the calculated one lacks.", "In a wide-gap oxide of Ti, V, Nb, Ta, Mo or W, the gap in r²SCAN is typically 0 to 15% below the measured edge of absorption, by our tests."], "caution": "Some of these results are doubtful; see the notes after them.", "structure": {"cell": {"a": 8.762, "c": 5.365}, "sites": [["Ba", "4c", 0.172, 0.672, 0], ["Ti", "2a", 0, 0, 0.4425], ["Ge", "4c", 0.3681, 0.8681, 0.4784], ["O", "2a", 0, 0, 0.7568], ["O", "2b", 0.5, 0, 0.3414], ["O", "4c", 0.3729, 0.8729, 0.7972], ["O", "8d", 0.0806, 0.1985, 0.3296]], "relaxed_in": "r²SCAN", "starting_structure": "a measured one from the Crystallography Open Database", "slab": {"atoms": 78, "thickness_A": 16.1, "surface_cell": {"a": 8.76, "b": 8.76, "gamma": 90.0}}}, "values": {"mean_surface_energy_J_per_m2": null, "ionisation_energy_eV": null, "electron_affinity_eV": null}, "ground_state": {"method": "r²SCAN", "program": "dft", "energy_above_hull_meV_per_atom": 9, "magnetic_order": "none"}, "notes_on_the_results": {"notes": ["Those differ slightly, which adds to the error of any difference between the runs, and can by itself fail a check.", "As cut, the slab has an electric field inside, from a polar cut or from charge that passes between its sides, and it wasn't relaxed. Another termination of this face needn't have one. Such a field tilts a slab's levels, and makes its energy depend on its thickness. So its figures are unreliable, and none is given as a value.", "The cut breaks 20.8 Ba–O (2.72 to 3.05 Å) bonds per nm², besides 5.2 Ba–O (3.50 Å) contacts, for the two new faces together.", "The remaining notes are on the crystal's structure and ground state.", "The crystal's relaxation began in space group Cmm2 with 26 atoms in the primitive cell, and ended within 0.03 Å of the higher symmetry of space group P4bm."], "on_the_method": {"known_error": "None applies, since it gives no value."}}, "run_times": {"this_property": ["The learned potential PET-OMat, first guess at the structure, which DFT may not use (26 atoms): 11 s on 4 vCPUs (AMD EPYC).", "The learned potential PET-OMat, screening and relaxations of candidate slabs, 5 runs: from 3.9 min (at most 128 atoms, 1 face) to 22 min (at most 128 atoms, 11 faces) on 16 vCPUs (AMD EPYC), summing to 56 min.", "r²SCAN single point, 13 runs: from 24 s (52 atoms, 8 k-points, cell with vacuum) to 9.9 min (156 atoms, 28 k-points, cell with vacuum) on 16 vCPUs (AMD EPYC), summing to 25 min.", "r²SCAN single point, 6 runs: from 27 s (26 atoms, 45 k-points) to 49 s (52 atoms, 16 k-points) on 4 vCPUs (AMD EPYC), summing to 3.5 min.", "r²SCAN relaxation in a fixed cell, 6 runs (cell with vacuum): from 29 s (52 atoms, 6 k-points, 7 steps) to 4.9 min (156 atoms, 4 k-points, 13 steps) on 16 vCPUs (AMD EPYC), summing to 9.7 min.", "r²SCAN single point with band energies, 3 runs (cell with vacuum): from 1.8 min (78 atoms, 8 k-points, bands at 18 k-points) to 4.1 min (156 atoms, 4 k-points, bands at 12 k-points) on 16 vCPUs (AMD EPYC), summing to 8.6 min.", "r²SCAN single point with band energies (26 atoms, 16 k-points, bands at 1 k-point): 17 s on 4 vCPUs (AMD EPYC).", "HSE06 single point with band energies (26 atoms, 16 k-points, bands at 5 k-points): 52 s on 16 vCPUs (AMD EPYC).", "HSE06 single point, 2 runs (cell with vacuum): 66 s (52 atoms, 3 k-points) and 2.5 min (104 atoms, 2 k-points) on 16 vCPUs (AMD EPYC).", "r²SCAN single point, 2 runs (78 atoms, cell with vacuum): 3.1 min (9 k-points) and 21 min (49 k-points) on 16 vCPUs (AMD EPYC).", "Together these used 34 vCPU-hours.", "These runs were for 5 cuts of its faces together."]}}